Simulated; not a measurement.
{"formula": "CaMg2BiAs", "space_group": "P3m1", "property": "phonon spectrum", "method": {"name": "harmonic phonons by finite displacements in r²SCAN+rVV10", "program": "The DFT code for the forces and phonopy 4.13 for the interpolation, with our own scripts for the force constants and sums", "known_error": "In our tests of r²SCAN on insulators without moments, the highest optical frequency at Γ, without any longitudinal shift, was typically 1.3% from the measured one (91 crystals) and the entropy at 298 K 1.2% (62), with nine in ten within about 6 and 4%, but one soft polar mode was 30% too low."}, "notes": ["The force constants are from frozen waves at 4 distinct wavevectors, on a superlattice that is at least 9 Å across.", "The LO–TO splitting is from Born charges and ε∞ found by perturbation theory with r²SCAN.", "The optical frequencies at Γ are without the shift of the longitudinal modes.", "On a superlattice under 10 Å across the displacements may be off by 5% or more, since it has few of the long waves on which they rest.", "The sums over the modes are given whether or not the crystal survives to each temperature, and leave out anharmonicity and thermal expansion.", "An instability between the calculated wavevectors could be missed, as could a weak one to a uniform strain.", "The Debye temperature is that of a Debye spectrum with the same mean frequency, and can lie far from the usual one, which rests on the sound waves.", "The dispersion's lines are in the reciprocal axes of the conventional cell, and run from Γ up to the wave that doubles the primitive cell. A point with * is interpolated, which is least sure for the lowest branches, and can make a real mode imaginary. At ζ = 0 the longitudinal modes have their shift for that direction. On a superlattice under 10 Å across, a low mode with * can be off by half or more, as one was in our test of HfVGe.", "The vibrations are calculated without spin–orbit coupling, which can shift them with such heavy atoms.", "The remaining notes are on the crystal's structure and ground state.", "The ground state's two gaps alone don't show whether spin–orbit coupling has inverted the bands.", "Without spin–orbit coupling, the gap in r²SCAN+rVV10 of a compound of Pb, Bi or Po can be far wider than the real one, as it is in PbTe and Bi₂Te₃.", "With spin–orbit coupling a gap in r²SCAN+rVV10 is usually too narrow, unless the bands are inverted, so it needn't be nearer the real one than the gap without."], "values": {"has_imaginary_modes": false, "highest_frequency_cm-1": 307, "optical_frequencies_at_gamma_cm-1": [85, 85, 126, 145, 145, 165, 226, 226, 232, 252, 252, 268], "highest_longitudinal_frequency_at_gamma_cm-1": 281, "frequencies_at_zone_boundary_cm-1": {"A": [46, 46, 68, 71, 71, 115, 147, 147, 198, 226, 226, 241, 251, 251, 279], "M": [47, 70, 75, 107, 123, 142, 146, 150, 161, 197, 210, 222, 252, 276, 286], "L": [50, 58, 76, 111, 124, 137, 142, 153, 159, 202, 212, 212, 250, 272, 307]}, "dispersion_cm-1": {"(ζ, 0, 0)": {"ζ = 0": [0, 0, 0, 85, 85, 126, 145, 159, 165, 226, 232, 249, 252, 266, 268], "ζ = 1/8*": [23, 29, 44, 88, 93, 124, 143, 158, 165, 223, 226, 242, 252, 268, 272], "ζ = 1/4*": [39, 52, 70, 96, 115, 121, 141, 156, 163, 213, 218, 231, 252, 273, 279], "ζ = 3/8*": [46, 66, 75, 104, 121, 139, 141, 153, 161, 201, 213, 224, 252, 275, 284], "ζ = 1/2": [47, 70, 75, 107, 123, 142, 146, 150, 161, 197, 210, 222, 252, 276, 286]}, "(ζ, ζ, 0)": {"ζ = 0": [0, 0, 0, 85, 85, 126, 145, 159, 165, 226, 232, 249, 252, 266, 268], "ζ = 1/6*": [47, 58, 71, 102, 119, 123, 140, 154, 161, 209, 221, 227, 253, 275, 277], "ζ = 1/4*": [59, 67, 73, 118, 126, 136, 143, 147, 156, 199, 211, 228, 258, 275, 276], "ζ = 1/3*": [66, 68, 72, 127, 130, 137, 142, 146, 154, 197, 205, 232, 265, 271, 272], "ζ = 1/2": [47, 70, 75, 107, 123, 142, 146, 150, 161, 197, 210, 222, 252, 276, 286]}, "(0, 0, ζ)": {"ζ = 0": [0, 0, 0, 85, 85, 127, 145, 145, 209, 226, 226, 232, 252, 252, 281], "ζ = 1/8*": [15, 15, 23, 84, 84, 126, 145, 145, 207, 226, 226, 234, 251, 251, 280], "ζ = 1/4*": [29, 29, 44, 80, 80, 122, 146, 146, 203, 226, 226, 237, 251, 251, 280], "ζ = 3/8*": [41, 41, 61, 74, 74, 118, 147, 147, 199, 226, 226, 240, 251, 251, 279], "ζ = 1/2": [46, 46, 68, 71, 71, 115, 147, 147, 198, 226, 226, 241, 251, 251, 279]}}, "density_of_states": {"bin_width_cm-1": 20, "percent_of_modes": [0, 1, 8, 10, 2, 6, 11, 17, 3, 3, 9, 8, 6, 8, 5, 0]}, "mean_frequency_cm-1": 163, "mean_frequency_by_element_cm-1": {"Ca": 150, "Mg": 226, "Bi": 79, "As": 135}, "debye_temperature_of_the_mean_frequency_K": 313, "widest_gap_cm-1": 0, "zero_point_energy_meV_per_atom": 30.3, "vibrational_free_energy_meV_per_atom": {"50 K": 30, "100 K": 25, "200 K": 5, "298 K": -26, "600 K": -165, "1000 K": -408}, "vibrational_entropy_J_per_K_mol_atoms": {"50 K": 4.3, "100 K": 12.5, "200 K": 25.9, "298 K": 35.0, "600 K": 51.9, "1000 K": 64.5}, "isochoric_heat_capacity_J_per_K_mol_atoms": {"50 K": 7.8, "100 K": 16.0, "200 K": 21.9, "298 K": 23.5, "600 K": 24.6, "1000 K": 24.8}, "isochoric_specific_heat_at_298_K_J_per_g_K": 0.315, "mean_on_site_force_constant_N_per_m": {"Ca": 57, "Mg": 77, "Bi": 106, "As": 91}, "rms_displacement_along_one_axis_at_298_K_Å": {"Ca": 0.11, "Mg": 0.108, "Bi": 0.099, "As": 0.093}, "rms_displacement_along_one_axis_at_0_K_Å": {"Ca": 0.056, "Mg": 0.06, "Bi": 0.035, "As": 0.044}, "rms_displacement_by_axis_at_298_K_Å": {"Ca": {"c": 0.106, "perpendicular to c": 0.112}, "Mg": {"c": 0.108, "perpendicular to c": 0.108}, "Bi": {"c": 0.096, "perpendicular to c": 0.101}, "As": {"c": 0.095, "perpendicular to c": 0.093}}}, "structure": {"cell": {"a": 4.535, "c": 7.38}, "sites": [["Ca", "1a", 0, 0, 0], ["Mg", "1b", "1/3", "2/3", 0.3395], ["Mg", "1c", "2/3", "1/3", 0.5992], ["Bi", "1b", "1/3", "2/3", 0.7441], ["As", "1c", "2/3", "1/3", 0.2346]], "relaxed_in": "r²SCAN+rVV10", "starting_structure": "a calculated one from the Open Quantum Materials Database"}, "ground_state": {"method": "r²SCAN+rVV10", "program": "dft", "energy_above_hull_meV_per_atom": 38, "magnetic_order": "none"}, "notes_on_the_results": {"notes": ["The zone's boundary is listed only where a wave doubles the cell. The softest mode there has 87% of its kinetic energy on Bi, and moves the atoms mostly perpendicular to c. Bi moves furthest.", "The spectrum has no gap wider than 6 cm⁻¹."]}, "run_times": {"this_property": ["r²SCAN+rVV10 single point, 11 runs (5 atoms, 288 k-points): 13 to 31 s each on 4 vCPUs (AMD EPYC), summing to 4.8 min.", "r²SCAN+rVV10 single point, 25 runs (10 atoms, 144 k-points): 11 to 19 s each on 16 vCPUs (AMD EPYC), summing to 5.8 min.", "r²SCAN DFPT permittivity and Born charges with their ground state (5 atoms, 240 k-points, 648-point k-mesh for the density and further k-points of its own for the field's response): 22 s on 16 vCPUs (AMD EPYC).", "phonopy, phonon spectrum and thermal properties from given force constants (5 atoms): 3 s on 4 vCPUs (AMD EPYC).", "phonopy, phonon density of states from given force constants (5 atoms): 2 s on 4 vCPUs (AMD EPYC).", "phonopy, phonon dispersion from given force constants (5 atoms): 2 s on 4 vCPUs (AMD EPYC).", "Together these used 2.0 vCPU-hours."]}}